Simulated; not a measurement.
{"formula": "PrZr3F15", "space_group": "R3m", "property": "surface energy and band edges", "of": {"face": "(2 1 -3 1)", "terminations": ["half a plane of F, with 2 F at 0.36 Å and F at 0.68 Å beneath it as cut", "half a plane of F, with F at 0.28 Å beneath it as cut"]}, "method": {"name": "r²SCAN on a slab", "program": "our DFT code"}, "notes": ["The cut leaves half of one plane on each side, and a face that ends in a whole plane can have very different values.", "The cut breaks 6.2 Zr–F (1.98 to 2.18 Å) and 5.0 Pr–F (2.36 to 2.43 Å) bonds per nm², for the two new faces together.", "The slab's two sides differ, so its energy and stress are their means, and any pair of numbers is in the order of the terminations.", "The slab is bare and stoichiometric. A learned potential (PET-OMat) chose its cut.", "The remaining notes are on the crystal's structure and ground state.", "Pr is calculated as trivalent, with its 4f electrons held in the core, so their moment and levels are left out. Its PAW file is pslibrary's, regenerated with an added f projector that was set by agreement with VASP.", "Pr's filled 4f level can really lie above the anions' bands, and narrow the gap greatly.", "The gap in r²SCAN is usually too narrow, unless a real 4f level lies inside it."], "caution": "Some of these results are doubtful; see the notes after them.", "structure": {"cell": {"a": 12.355, "c": 6.183}, "sites": [["Pr", "3a", 0, 0, 0.0016], ["Zr", "9b", 0.1439, 0.8561, 0.496], ["F", "9b", 0.0741, 0.9259, 0.2868], ["F", "9b", 0.0794, 0.9206, 0.7359], ["F", "9b", 0.2197, 0.7803, 0.6797], ["F", "18c", 0.0803, 0.3748, 0.2725]], "relaxed_in": "r²SCAN", "starting_structure": "a measured one from the Crystallography Open Database", "slab": {"atoms": 114, "thickness_A": 20.3, "surface_cell": {"a": 7.43, "b": 10.9, "gamma": 84.0}}}, "values": {"mean_surface_energy_J_per_m2": null, "ionisation_energy_eV": null, "electron_affinity_eV": null}, "ground_state": {"method": "r²SCAN", "program": "our DFT code", "energy_above_hull_meV_per_atom": 16, "magnetic_order_without_4f_moments": "none"}, "notes_on_the_results": {"notes": ["As cut, the slab has an electric field inside, from a polar cut or from charge that passes between its sides, and it wasn't relaxed. Another termination of this face needn't have one. Such a field tilts a slab's levels, and makes its energy depend on its thickness. So its figures are unreliable, and none is given as a value."], "on_the_method": {"known_error": "None applies, since it gives no value."}}, "run_times": {"this_property": ["The learned potential PET-OMat, first guess at the structure, which DFT may not use (19 atoms): 8 s on 4 vCPUs (AMD EPYC).", "The learned potential PET-OMat, screening and relaxations of candidate slabs, 5 runs (at most 128 atoms): from 2.2 min (1 face) to 11 min (13 faces) on 16 vCPUs, summing to 24 min.", "Our DFT code, r²SCAN relaxation in a fixed cell (38 atoms, 9 k-points, cell with vacuum, 7 steps): 45 s on 16 vCPUs (Intel Xeon).", "Our DFT code, r²SCAN single point, 8 runs: from 33 s (38 atoms, 12 k-points, cell with vacuum) to 11 min (114 atoms, 35 k-points, cell with vacuum) on 16 vCPUs (Intel Xeon), summing to 22 min.", "Our DFT code, r²SCAN single point, 5 runs (19 atoms): from 16 s to 32 s (both of those: 54 k-points) on 4 vCPUs (Intel Xeon), summing to 2.1 min.", "Our DFT code, r²SCAN single point with band energies, 2 runs (19 atoms, bands at 1 k-point): 12 s (3×3×3 k-mesh) and 15 s (28 k-points) on 4 vCPUs (Intel Xeon).", "Our DFT code, HSE06 single point with band energies (19 atoms, 3×3×3 k-mesh, bands at 3 k-points): 59 s on 16 vCPUs (Intel Xeon).", "Together these used 13 vCPU-hours.", "These runs were for 6 cuts of its faces together."]}}